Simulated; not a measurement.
{"formula": "Rb2OsF6", "space_group": "P-3m1", "property": "Mössbauer parameters", "of": {"nucleus": "189Os"}, "method": {"name": "r²SCAN", "program": "dft", "known_error": "These runs use the DFT code's usual PAW data, as the ground state did."}, "notes": ["The parameters are for atoms at rest. Velocities are for the γ ray of 36.2 keV. The coupling is eQVzz, for the ground level's tabulated quadrupole moment Q of +860 mb (Stone, IAEA, INDC(NDS)-0833, 2021).", "The hyperfine field rests on the calculated magnetic order, leaves out its orbital and dipolar parts, which can be as large, and isn't given as a value. It has hardly been tested at this nucleus, and may be several times off.", "The isomer shift is against a source of ¹⁸⁹Ir, from the density at the nucleus by a straight line that is fitted to the measured shifts of 5 sites. So few sites, none of them in an alloy, make the known error itself unsure, and three of them are complex ions, which we calculated in salts of our own choice. We haven't compared this nucleus's calculated couplings with measured ones.", "Spin–orbit coupling is left out, which can move the gradients at and beside Os. In our tests it moved some heavy elements' by next to nothing, and Bi's in Bi₂Se₃ by over half.", "The gradients are those of the magnetic state, whose order, uneven filling of the orbitals or slight distortion can give a site a gradient or an asymmetry that the structure's symmetry forbids.", "The gradient at Os depends on how its open d shell is filled, which spin–orbit coupling, left out here, can change. In our tests on four salts of Fe with nearly degenerate d orbitals, the splittings were mostly 1.6 to 3 times too large.", "The remaining notes are on the crystal's structure and ground state.", "The magnetic orders were compared without spin–orbit coupling, which is strong on Os, and can change which is lowest.", "r²SCAN can choose the wrong magnetic order, or give one to a crystal that really has none."], "caution": "The crystal's structure or ground state is in some doubt; see the notes after the results.", "structure": {"cell": {"a": 5.989, "c": 4.738}, "sites": [["Rb", "2d", "1/3", "2/3", 0.2915], ["Os", "1a", 0, 0, 0], ["F", "6i", 0.1582, 0.8418, 0.7767]], "relaxed_in": "r²SCAN", "starting_structure": "a calculated one, made by putting other elements into a structure from the Materials Project or the Crystallography Open Database and relaxing it with the learned potential PET-OMat"}, "values": {"sites": {"Os": {"isomer_shift_mm_per_s": 1.46, "quadrupole_coupling_mm_per_s": 27.08, "Vzz_1e21_V_per_m2": 38.0, "asymmetry": 0.2, "Vzz_axis": "at 13° to its shortest bond (to F)", "contact_hyperfine_field_T": null}}}, "ground_state": {"method": "r²SCAN", "program": "dft", "energy_above_hull_meV_per_atom": 0, "magnetic_order": "antiferromagnetic"}, "notes_on_the_results": {"notes": ["At Os the calculation gives a contact hyperfine field of size 93.5 T.", "By Löwdin's projections in the DFT code, Os's d orbitals hold 5.73 electrons, and dxy + dx²−y² − (dxz + dyz)/2 − dz² is +0.70, with z along the axis of Vzz. These counts move charge from anions to cations, so they compare only between sites with like neighbours, and to about 0.03 electron. A positive imbalance makes Vzz more positive, but uneven p orbitals, which aren't counted, often outweigh it.", "The remaining notes are on the crystal's structure and ground state.", "In its magnetic order, a distortion strains the crystal by up to 2.1% and shifts atoms by up to 0.09 Å, which is averaged out in the structure that is given.", "Without a U, the gap in r²SCAN of a compound with moments on an open d shell can be several times too narrow.", "By the formula's charges, its Os has four 5d electrons, and in an octahedron spin–orbit coupling usually leaves such an ion with no moment (J = 0). So the real crystal may well have no moments on Os, and no order of them. In our tests K₂OsBr₆ and Ba₂YIrO₆ kept their moments even with the coupling, though both are really non-magnetic (Warzanowski et al., doi:10.1103/PhysRevB.108.125120, 2023; and Hammerath et al., arXiv:1707.06027, 2017)."]}, "run_times": {"this_property": ["r²SCAN single point with electric field gradients (18 atoms, 144 k-points, spin-polarised): 2.2 min on 4 vCPUs (Intel Xeon).", "r²SCAN single point (18 atoms, 144 k-points, spin-polarised): 27 s on 16 vCPUs (AMD EPYC).", "Together these used 16 vCPU-minutes."]}}